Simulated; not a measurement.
{"formula": "Y3Ni4Si4", "space_group": "Immm", "property": "optical response and colour of a metal", "method": {"name": "r²SCAN", "program": "dft", "known_error": "In our tests on 21 metals, its reflectance near 633 nm missed the measured one by 4 percentage points in the median, but by 19 to 28 in copper, TiN and AuAl₂, and in an earlier test by 38 in VN."}, "notes": ["The spectrum is that of independent particles, without local fields or spin–orbit coupling. The free electrons' damping isn't calculated, but taken as 0.1 eV. The transitions between bands are smeared by 0.1 eV, and their lifetimes, which would smooth peaks and dips, are left out.", "A reflectance is a flat surface's at normal incidence, and the colour is that of its mirror reflection in daylight. They and ε are means over polarisations. The film is free-standing and has that mean ε, and the sunlight is AM1.5G. The sphere is far smaller than the wavelength, and a value for a range is a mean over photon energy.", "The lowest plasmon is taken as the first energy at which ε₁ rises through zero with an ε₂ under 2, or under 5 if that zero is sharp. The strongest peak of energy loss can lie far higher. Over 8 eV ε₁ often grazes zero, so the plasmon can be many eV wide, and another zero could have counted. Its energy hasn't been tested against measurement."], "values": {"unscreened_plasma_energy_of_free_electrons_eV": 2.79, "least_unscreened_plasma_energy_over_polarisations_eV": 2.41, "polarisation_of_plasmon_and_onset": "along a", "lowest_plasmon_eV": 16.54, "interband_onset_eV": null, "reflectance_percent": {"450 nm": 48, "550 nm": 45, "633 nm": 48, "650 nm": 48}, "permittivity_at_633_nm": {"ε1": 5.9, "ε2": 17}, "interband_ε2": {"0.5 eV": 28, "0.75 eV": 23, "1 eV": 24, "1.25 eV": 21, "1.5 eV": 17, "2 eV": 17, "3 eV": 14, "5 eV": 9.5}, "colour_CIELAB": {"L*": 74, "a*": 2, "b*": -2, "C*": 3}, "sunlight_absorbed_by_an_opaque_piece_percent": 51, "daylight_through_a_10_nm_film_percent": 27, "width_of_hyperbolic_range_eV": 0.0, "absorption_of_a_small_sphere_in_water_um2_per_um3": {"400 to 700 nm": 14, "700 to 1350 nm": 5.4}, "mean_interband_ε2_from_800_to_2500_nm": 22}, "structure": {"cell": {"a": 4.02, "b": 6.557, "c": 13.261}, "sites": [["Y", "2a", 0, 0, 0], ["Y", "4j", 0.5, 0, 0.3709], ["Ni", "8l", 0, 0.3045, 0.3219], ["Si", "4h", 0, 0.1872, 0.5], ["Si", "4i", 0, 0, 0.2182]], "relaxed_in": "r²SCAN", "starting_structure": "a calculated one from the Alexandria database"}, "ground_state": {"method": "r²SCAN", "program": "dft", "energy_above_hull_meV_per_atom": 69, "magnetic_order": "none"}, "notes_on_the_results": {"notes": ["The free electrons' plasma energy is 2.79 eV (3.3 along a, 2.6 along b and 2.4 along c). The plasmon is given for light polarised along a, where the crystal conducts best. That polarisation's ε₁ first rises through zero at 0.72 eV, but with an ε₂ of 21 that is too damped to count as a plasmon. The lowest zero that is sharp, or has little loss, is the plasmon at 16.54 eV.", "For light polarised along a, the ε₂ of the transitions between bands is already over 1 at 0.3 eV, the lowest energy that is looked at, so no onset is given. A clear window, in which it stays under 1 just above the plasmon, is looked for only where the plasmon lies under 5 eV.", "At 633 nm, depending on the polarisation, it reflects 49% along a, 44% along b and 49% along c, a contrast of 5 points.", "The absorption of a small sphere of it in water has no strong, clear peak between 0.5 and 5 eV, but rises to 47 μm² per μm³ by 5 eV. The sphere's plasmon needs ε₁ near −3.5 and a small ε₂.", "From 4.47 eV to 5.65 eV, ε₁ is negative for one polarisation and positive for another, and that is the widest of several such stretches. But to count as hyperbolic it has to be larger in size than ε₂ in both, and no such range is 0.05 eV wide. Within that stretch it comes nearest at 4.76 eV, where ε is 1.7 + 8.4i along a, 2.7 + 9.8i along b and −1.3 + 9.1i along c.", "The remaining notes are on the crystal's structure and ground state.", "Another structure of this formula, one built by analogy with a form of Ce₃Ni₄Si₄, in space group Immm too but with its atoms arranged differently, lies 69 meV per atom below the crystal."]}, "run_times": {"this_property": ["r²SCAN single point with independent-particle optics (11 atoms, 432 k-points, 150 bands, k·p interpolation between the k-points): 5.2 min on 4 vCPUs (Intel Xeon)."]}}